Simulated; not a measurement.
{"material": "amorphous Si₇₆Zr₁₅Al₉ oxide", "family": "silicate glasses and oxynitrides", "design": {"base": "Si", "second": "Al", "second_percent": 9, "third": "Zr", "third_percent": 15, "fourth": null, "fourth_percent": 0, "nitrogen": 0}, "nominal_atomic_percent": {"Al": 3.05, "O": 66.16, "Si": 25.72, "Zr": 5.08}, "method": "One cell of this glass, which learned potentials quenched from the melt and DFT then relaxed. One cell's values scatter about the glass's. Springs kept the hot anions from pairing. So fast a quench leaves more disorder than a real glass has, and the composition may really crystallise or unmix. VASP then calculated the cells in r²SCAN+rVV10 at one k-point, without spin. A learned potential proposes how the ions follow a strain or a field, and directions in which it slides are pinned. That can leave one cell's modulus a fifth too high. The moduli are Voigt's averages, an upper bound. Neighbours are counted within 1.32 times the cation's usual distance to its three nearest anions, and their means are over the cations. The mean bond length averages each kind of bond's median. The formation energy is from the elements' crystals and molecules, with no correction. The electrons' responses are plain r²SCAN's. The spectrum is of independent electrons on a finer mesh, with the empty bands raised by HSE06's shift. Tauc's line is fitted where α is 30,000 to 200,000 per cm, and no gap is given where it ends well below the cells' lowest transitions. The index is at 633 nm, from ε∞ in a finite field, with that spectrum's dispersion.", "check_against_measurements": {"summary": "Against measurements on dense films and bulk glasses of oxides and oxynitrides, this method's mean error, and its root-mean-square error in a change, were: density 1% low and 5% (45 cases); Young's modulus 18% low and 21% (29 cases); index 1% high and 3% (34 cases); dielectric constant κ 3% low and 37% (76 cases); Tauc gap 13% low and 23% (31 cases, and 1 with no value). Over amorphous materials of all sorts, they were 1% high and 2% for 50 bond lengths, and 1% high and 13% for 53 coordination numbers. No formation energy or thermal conductivity was compared.", "properties": {"density": {"bar": "met", "least_change_taken_as_resolved": "12%"}, "Young's modulus": {"bar": "missed, with an error in a change of 21% (23% among films), against a bar of 11% and 64% for predicting no change", "least_change_taken_as_resolved": "26%"}, "refractive index": {"bar": "missed, with an error in a change of 4.1% among films, against a bar of 3.5% and 19% for predicting no change", "least_change_taken_as_resolved": "7%"}, "dielectric constant κ": {"bar": "missed, with an error in a change of 37% (45% among films), against a bar of 15% and 90% for predicting no change", "least_change_taken_as_resolved": "57%"}, "Tauc gap": {"bar": "missed, with an error in a change of 23%, against a bar of 9% and 39% for predicting no change", "least_change_taken_as_resolved": "26%"}, "mean bond length": {"bar": "missed, with an error in a change of 2.7% among films, against a bar of 2% and 22% for predicting no change", "least_change_taken_as_resolved": "4%"}, "mean coordination number": {"bar": "missed, with an error in a change of 13% (15% among films), against a bar of 10% and 69% for predicting no change", "least_change_taken_as_resolved": "17%"}}}, "atoms_in_the_cell": {"Al": 2, "O": 65, "Si": 26, "Zr": 5}, "density_g_per_cm3": 2.854, "youngs_modulus_gpa": 90.235, "mean_coordination": 4.333, "mean_bond_length_angstrom": 1.741, "formation_energy_ev_per_atom": -3.05, "static_dielectric_constant": 5.722, "refractive_index": 1.606, "tauc_gap_ev": 5.766, "bulk_modulus_gpa": 55.378, "shear_modulus_gpa": 36.728, "electronic_dielectric_constant": 2.538, "hse06_gap_between_levels_at_gamma_ev": 6.002, "failures": [], "structure_from_the_learned_potential": {"cubic_cell_side_angstrom": 11.044, "positions_angstrom": {"Al": [[6.595, 6.251, 10.463], [8.678, 1.218, 5.657]], "O": [[5.977, 7.609, 0.521], [2.265, 9.329, 0.799], [7.361, 9.272, 2.046], [6.14, 10.296, 10.919], [3.166, 7.934, 6.936], [9.364, 10.854, 4.802], [2.609, 10.922, 2.875], [7.18, 7.418, 6.434], [9.882, 8.434, 4.135], [2.838, 10.387, 8.021], [6.432, 3.549, 1.624], [7.717, 6.121, 3.982], [9.867, 2.349, 6.149], [3.451, 1.813, 7.481], [7.45, 6.858, 9.093], [10.368, 2.136, 8.707], [10.334, 10.572, 8.626], [3.64, 3.621, 2.14], [3.331, 5.245, 7.252], [9.481, 8.919, 6.746], [6.821, 9.306, 8.255], [8.12, 5.831, 0.293], [5.558, 4.871, 10.489], [4.156, 0.331, 0.911], [1.228, 5.855, 8.583], [5.484, 3.244, 8.494], [10.607, 8.533, 1.494], [2.9, 0.041, 5.511], [10.05, 0.985, 10.918], [1.009, 1.082, 6.987], [5.207, 7.045, 8.087], [10.261, 8.05, 9.262], [5.619, 0.581, 8.244], [9.547, 3.479, 0.621], [8.239, 8.722, 10.787], [7.509, 9.246, 4.699], [1.243, 3.989, 10.516], [9.708, 6.401, 2.345], [4.816, 6.535, 5.468], [5.483, 3.557, 3.974], [1.71, 0.829, 0.467], [3.505, 7.109, 0.879], [0.939, 7.114, 3.478], [10.329, 5.38, 4.577], [7.755, 0.322, 6.783], [5.673, 2.271, 6.19], [1.263, 6.057, 5.98], [4.863, 0.93, 4.012], [6.651, 0.919, 1.813], [2.595, 2.229, 4.12], [8.048, 0.541, 9.288], [9.164, 0.937, 2.451], [7.773, 3.697, 9.829], [2.673, 8.239, 9.528], [1.101, 6.781, 11.012], [5.207, 5.713, 2.346], [7.376, 1.624, 4.373], [1.005, 2.942, 2.15], [10.157, 5.423, 10.074], [8.796, 3.878, 3.205], [5.806, 2.015, 10.676], [0.891, 8.82, 7.501], [5.107, 8.147, 3.009], [0.964, 3.684, 7.172], [1.871, 4.718, 3.84]], "Si": [[9.082, 5.408, 3.542], [5.178, 4.096, 2.459], [4.84, 7.179, 1.788], [2.272, 3.387, 3.027], [5.804, 2.121, 4.624], [7.073, 10.908, 8.147], [1.707, 5.127, 7.218], [0.85, 5.802, 4.455], [5.048, 1.964, 7.634], [10.456, 9.078, 8.045], [10.597, 7.722, 2.877], [0.022, 2.349, 7.215], [2.662, 10.85, 1.242], [9.07, 9.301, 5.244], [2.409, 8.825, 8.025], [2.531, 0.565, 7.007], [3.225, 0.738, 4.098], [9.655, 0.775, 9.391], [6.719, 7.694, 7.93], [8.875, 4.549, 10.662], [6.917, 9.057, 0.537], [4.144, 6.637, 6.918], [0.79, 5.434, 10.05], [6.115, 3.458, 9.955], [2.376, 7.907, 0.032], [5.666, 0.68, 0.531]], "Zr": [[8.191, 2.569, 1.923], [6.372, 7.393, 4.593], [9.7, 7.48, 11.04], [0.459, 2.33, 0.366], [7.796, 10.817, 3.171]]}}, "structure_relaxed_by_dft": {"cubic_cell_side_angstrom": 10.988, "positions_angstrom": {"Al": [[6.551, 6.231, 10.327], [8.759, 1.187, 5.611]], "O": [[5.937, 7.545, 0.478], [2.161, 9.203, 0.961], [7.26, 9.231, 2.052], [5.933, 10.157, 10.849], [3.116, 7.92, 6.963], [9.334, 10.747, 4.711], [2.49, 10.858, 3.021], [7.232, 7.336, 6.369], [9.734, 8.237, 4.19], [2.984, 10.384, 8.123], [6.304, 3.417, 1.127], [7.715, 5.94, 3.985], [9.963, 2.306, 6.081], [3.482, 1.938, 7.659], [7.482, 6.841, 9.01], [10.238, 2.178, 8.708], [10.195, 10.574, 8.809], [3.67, 3.553, 1.991], [3.3, 5.25, 7.143], [9.474, 8.955, 6.764], [6.816, 9.275, 8.159], [8.066, 5.814, 0.24], [5.483, 4.902, 10.323], [4.017, 0.242, 1.075], [1.25, 5.94, 8.502], [5.772, 3.209, 8.538], [10.445, 8.528, 1.53], [2.964, 0.17, 5.64], [9.724, 1.265, 10.98], [1.074, 1.08, 7.2], [5.218, 7.04, 8.025], [10.243, 8.037, 9.232], [5.629, 0.594, 7.913], [9.793, 3.68, 0.668], [8.163, 8.742, 10.718], [7.421, 9.222, 4.721], [1.305, 4.02, 10.386], [9.572, 6.339, 2.249], [4.802, 6.561, 5.426], [5.663, 3.418, 3.662], [1.552, 0.727, 0.537], [3.469, 7.002, 0.9], [0.852, 7.019, 3.404], [10.327, 5.006, 4.256], [8.004, 0.335, 6.874], [5.463, 2.532, 6.09], [1.109, 5.959, 5.883], [4.891, 0.864, 4.024], [6.578, 0.896, 1.7], [2.709, 2.274, 4.106], [7.858, 0.582, 9.356], [9.028, 0.925, 2.458], [7.801, 3.451, 10.142], [2.669, 8.23, 9.572], [1.048, 6.745, 0.003], [5.312, 5.598, 2.207], [7.332, 1.531, 4.535], [1.078, 2.946, 2.127], [10.097, 5.437, 9.894], [8.492, 3.754, 2.821], [5.439, 1.847, 10.506], [0.929, 9.003, 7.566], [5.092, 8.012, 2.986], [0.975, 3.685, 7.236], [2.031, 4.747, 3.766]], "Si": [[8.984, 5.188, 3.339], [5.231, 3.983, 2.209], [4.841, 7.068, 1.743], [2.368, 3.386, 2.978], [5.804, 2.121, 4.596], [7.065, 10.876, 8.076], [1.676, 5.143, 7.154], [0.829, 5.669, 4.326], [5.101, 2.099, 7.611], [10.413, 9.14, 8.084], [10.437, 7.639, 2.867], [0.061, 2.342, 7.256], [2.511, 10.736, 1.383], [9.004, 9.23, 5.25], [2.443, 8.855, 8.08], [2.628, 0.65, 7.16], [3.239, 0.744, 4.165], [9.458, 0.876, 9.426], [6.74, 7.665, 7.847], [8.914, 4.557, 10.637], [6.829, 9.006, 0.535], [4.124, 6.647, 6.876], [0.783, 5.462, 9.945], [6.053, 3.376, 10.175], [2.33, 7.843, 0.111], [5.468, 0.591, 0.521]], "Zr": [[8.247, 2.362, 1.433], [6.406, 7.291, 4.536], [9.612, 7.478, 10.98], [0.525, 2.409, 0.347], [7.629, 10.788, 3.209]]}}, "run_times": ["melt and quench on the learned potential PET-MAD-S 1.6, 6 runs (98 to 103 atoms): 6,642 to 7,343 s each on 4 vCPUs (AMD EPYC).", "r²SCAN+rVV10 relaxation in VASP, 6 runs (98 to 103 atoms): 316 to 605 s each on 16 vCPUs (AMD EPYC, Intel Xeon).", "r²SCAN response to a field in VASP, 4 runs (98 to 103 atoms): 1,119 to 1,695 s each on 16 vCPUs (AMD EPYC, Intel Xeon).", "r²SCAN response to a field in VASP (again, by damped steps, as the Born charges had missed their sum rule), 4 runs (98 to 103 atoms): 1,140 to 2,382 s each on 16 vCPUs (AMD EPYC, Intel Xeon).", "r²SCAN+rVV10 force constants in VASP, 4 runs (98 to 103 atoms): 420 to 606 s each on 16 vCPUs (AMD EPYC, Intel Xeon).", "r²SCAN+rVV10 elastic constants in VASP, 6 runs (98 to 103 atoms): 708 to 4,322 s each on 16 vCPUs (AMD EPYC, Intel Xeon).", "HSE06 levels in VASP, 4 runs (98 to 103 atoms): 169 to 243 s each on 16 vCPUs (AMD EPYC).", "r²SCAN optical spectrum in VASP, 4 runs (98 to 103 atoms): 540 to 913 s each on 16 vCPUs (AMD EPYC, Intel Xeon)."]}